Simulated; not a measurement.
{"formula": "Os", "space_group": "P6_3/mmc", "property": "relaxed structure and ground state", "method": {"name": "optB88-vdW", "program": "VASP 6.6.1", "in_general": "The crystal is relaxed with density functional theory in VASP, a plane-wave PAW code, using optB88-vdW, a nonlocal van der Waals functional, with spin. DFT starts from a learned potential's guess (PET-MAD or PET-OMat) where that lies near the starting structure, and from the starting structure too where the guess goes far. A few collinear magnetic orders are tried wherever a moment survives, and the relaxation keeps the starting symmetry unless such an order lowers it. All this is at 0 K, for perfectly ordered crystals, without zero-point energy, spin–orbit coupling or a Hubbard U. VASP gives the energies, forces and stresses, and our own optimiser moves the atoms and the cell, with the stress corrected for the finite cutoff."}, "values": {"volume_Å3_per_atom": 14.36, "density_g_per_cm3": 21.99, "formation_energy_eV_per_atom": 0.0, "band_gap_eV": 0.0, "magnetic_order": "none"}, "structure": {"cell": {"a": 2.76, "c": 4.353}, "sites": [["Os", "2c", "1/3", "2/3", 0.25]], "relaxed_in": "optB88-vdW", "starting_structure": "a measured one from the Crystallography Open Database", "before_relaxation": {"space_group": "P6_3/mmc", "cell": {"a": 2.734, "c": 4.32}, "sites": [["Os", "2c", "1/3", "2/3", 0.25]]}}, "measured": ["Measured at an unlisted temperature: a = 2.734 Å and c = 4.320 Å (Zapiski Vserossijskogo Mineralogicheskogo Obshchestva 127, 41, 1998; COD 9017843). The relaxed volume is 2.7% larger."], "notes_on_the_results": {"notes": ["Relaxed Os: space group P6_3/mmc, 2 atoms in the primitive cell, 14.36 Å³ per atom, 21.99 g/cm³", "Neighbours: Os has 12 Os (6 at 2.70 and 6 at 2.76 Å) [anticuboctahedron].", "Formation energy: 0.000 eV per atom, from hcp Os (space group P6_3/mmc).", "Magnetism: no moments. No lower state came from starting with parallel spins.", "Band gap (optB88-vdW): none, so it is a metal. The density of states at the Fermi level, averaged over about 0.1 eV, is 0.63 per eV per atom."]}, "run_times": {"this_calculation": ["VASP, optB88-vdW single point, 3 runs (2 atoms, light settings): from 14 s (245 k-points, spin-polarised) to 30 s (1,764 k-points, spin-polarised) on 16 vCPUs, summing to 59 s.", "The learned potential PET-OMat, finite-difference Hessian to precondition DFT's relaxation, 2 runs (2 atoms): 8 to 10 s each on 4 vCPUs (AMD EPYC).", "VASP, optB88-vdW relaxation, 2 runs (2 atoms, 3 steps): 31 s (2,025 k-points) and 52 s (4,332 k-points) on 16 vCPUs (AMD EPYC).", "VASP, optB88-vdW single point with band energies (2 atoms, 1,764 k-points, bands at 300 k-points): 23 s on 16 vCPUs (AMD EPYC).", "Together these used 45 vCPU-minutes."]}}